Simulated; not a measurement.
{"formula": "V3Rh", "space_group": "Cmcm", "property": "Bader charges", "method": {"name": "r²SCAN, with Bader's analysis of the density", "program": "our DFT code", "known_error": "In our tests on over 100 crystals, our DFT code's and VASP's mean charges of an element differed by 0.01 e in the median, and by about 0.3 e at most, in perchlorates, where our DFT code's match a calculation with all the electrons."}, "notes": ["Sites are numbered by element in the order of the structure's list, and are given only where an element's atoms differ by 0.05 e or more.", "A Bader charge is not an oxidation state: in a salt it's usually smaller, and in an alloy it also counts how the atoms share the space.", "Our own script averages the atoms' charges, and gives any maximum of the density on a bond between two like atoms of a non-metal or metalloid to those atoms.", "Electrons between the atoms, as in an electride, count as an atom's unless the density has a maximum there."], "caution": "The crystal's structure or ground state is in some doubt; see the notes after the results.", "structure": {"cell": {"a": 5.988, "b": 8.464, "c": 4.169}, "sites": [["V", "4c", 0, 0.126, 0.25], ["V", "8g", 0.2392, 0.8767, 0.25], ["Rh", "4c", 0, 0.6223, 0.25]], "relaxed_in": "r²SCAN", "starting_structure": "a calculated one from the Open Quantum Materials Database"}, "values": {"mean_charges_e": {"V": 0.53, "Rh": -1.6}, "charges_of_unlike_sites_e": {"V1": 0.29, "V2": 0.66}, "mean_basin_volumes_Å3": {"V": 11.2, "Rh": 19.1}}, "ground_state": {"method": "r²SCAN", "program": "our DFT code", "energy_above_hull_meV_per_atom": 66, "magnetic_order": "none"}, "notes_on_the_results": {"notes": ["The remaining notes are on the crystal's structure and ground state.", "The crystal lies 66 meV per atom above another structure of this formula, a measured one (COD 1538188) in space group Pm-3n."]}, "run_times": {"this_property": ["Our DFT code, r²SCAN single point with Bader charges (8 atoms, 900 k-points): 54 s on 4 vCPUs (Intel Xeon)."]}}